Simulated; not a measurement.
{"property": "how strain changes a hop's barrier", "host": "fluorite-type CoSi2", "formula": "CoSi2", "defect": "W on a site of Co paired with a vacancy of Co", "symbol": "W_Co–v_Co", "method": "Plane-wave PAW DFT, in a supercell of 96 sites with 5×5×5 k-points, Methfessel–Paxton smearing of 0.2 eV and the defect's own symmetry, at 0 K and without vibrations, dispersion or spin–orbit coupling. The starts are the lowest form and the highest saddle of the lowest path for long-range travel that a search with elastic bands had found in r²SCAN, without strain and with an older build. That path keeps the vacancy within 5.2 Å of the guest. PBEsol relaxed the atoms to 0.005 eV/Å without strain, and to 0.01 at each strain of the series. The saddle, to twice those forces, came from a minimum-mode search on 2×2×2 k-points that tested its curvature and order once but not its ends, and was mostly followed by relaxations across that mode and our own Newton steps along it. r²SCAN and RPBE each moved the atoms again, without strain. Each method has its own lattice and elastic constants, and its cutoff's middle is 390 eV in PBEsol, 570 eV in r²SCAN and 390 eV in RPBE. Each relaxed cell was searched for lower electronic states of that symmetry. A strained one starts from the unstrained structure and magnetic order, so another form may come lower under strain. Dipoles come from the stress less the perfect supercell's, averaged over the defect's own symmetry.", "known_error": "This kind missed its check against measurements. The main methods missed five measured migration volumes, all small and four of them in metals, by 93% of their mean size on average, and one in its sign. PBEsol came within 15% on average of ten activation volumes of diffusion in Cu, Ag, Au and Al, but those are mostly the vacancy's formation. Five interstitials' anisotropies at rest in bcc metals came within 4% on average, though four were measured only as one range. No compound or saddle's anisotropy was checked. The k-mesh suits the barrier and the migration volume, in which its error mostly cancels, but is coarse for each state's own relaxation volume and dipole. ", "definitions": "Strain and stress are positive in tension. The conventional cell's a lies along x and its b in the plane of x and y, and tensors are listed as xx, yy, zz, yz, xz and xy. The elastic dipole is minus the formation energy's slope in the strain, with the atoms' chemical potentials fixed. The relaxation volume is that energy's slope in the pressure, where 1 Å³ is 6.24 meV/GPa. It's the crystal's change of volume at a fixed number of sites. An atom's listed neighbours are only its nearest, and may leave out bonds that are over about a tenth longer. So these volumes and the series leave out the new site that a vacancy's atom may take elsewhere, which its formation volume and enthalpy would include. The barrier is the saddle's energy over the lowest form's, which needn't lie beside it, and leaves out the defect's formation. The migration dipole is the saddle's less the mean over the lowest form's orientations, and a positive migration volume means that pressure raises the barrier. Under biaxial strain the crystal is a film on the named plane with a free face, and under uniaxial stress a bar along the named direction with free sides, both by linear elasticity. Slopes are for the printed orientation under each equivalent plane or direction. The series takes at each sign the one that lowers the energy most, as if the defect could turn, and does so for the form and the saddle separately, so it gives the easiest copy of this hop, which needn't be enough for long-range travel. The barrier's slopes hold only while a strain splits the lowest form's orientations by less than kT.", "notes": [], "host_crystal": {"space_group": "Fm-3m", "a_b_c_Å": {"PBEsol": [5.312, 5.312, 5.312], "r²SCAN": [5.315, 5.315, 5.315], "RPBE": [5.391, 5.391, 5.391]}, "volume_per_atom_Å3": {"PBEsol": 12.49, "r²SCAN": 12.51, "RPBE": 13.05}, "bulk_modulus_GPa": {"PBEsol": 194, "r²SCAN": 197, "RPBE": 171}, "elastic_constants_in_PBEsol_GPa": {"C11": 263, "C12": 160, "C44": 96}}, "lowest_form": {"structure_in_PBEsol": {"point_group_within_0.04_Å": "m", "in_words": "One W lies between the sites, with 8 Si at 2.41 to 2.55 Å and 5 Co at 2.64 to 2.69 Å. A site of Co, which in the perfect crystal has 8 neighbours at a mean 2.30 Å, is empty, with 8 Si at 2.22 to 2.43 Å from its middle. A site of Co, which in the perfect crystal has 8 neighbours at a mean 2.30 Å, is empty, with 1 Si at 1.97 Å and 7 Si at 2.23 to 2.29 Å from its middle. The host's other largest moves are Si by 0.33 Å.", "nearest_atoms_Å": ["W 0.87 -0.87 -1.71", "Si -0.62 0.62 -0.28", "Si -0.42 0.42 2.08", "Si -3.05 3.05 2.15", "Si -3.09 0.46 2.18", "Si -0.46 3.09 2.18", "Si 2.20 -2.20 2.19", "Si 2.23 0.40 2.19", "Si -0.40 -2.23 2.19", "Si -0.46 3.11 -0.46", "Si -3.08 3.08 -0.46", "Si -3.11 0.46 -0.46", "Si -0.53 -2.33 -0.39", "Si 2.33 0.53 -0.39", "Si 2.33 -2.33 -0.43", "Si -0.53 0.53 -3.20", "Si 2.31 0.54 -3.20", "Si -0.54 -2.31 -3.20", "Si 2.31 -2.31 -3.20", "Co -1.77 -0.86 -1.75"]}, "Bader_charges_and_volumes_in_PBEsol": "W +0.02 e and 14.3 Å³; the perfect host's Co -1.17 e and 13.5 Å³; the perfect host's Si +0.58 e and 12.0 Å³", "elastic_dipole_eV": {"PBEsol": [8.5, 8.5, 4.1, -0.7, 0.7, -0.2], "r²SCAN": [9.7, 9.7, 5.3, -0.5, 0.5, -0.2], "RPBE": [7.5, 7.5, 3.5, -0.5, 0.5, -0.3]}, "relaxation_volume_Å3": {"PBEsol": 5.8, "r²SCAN": 6.7, "RPBE": 5.8}}, "saddle": {"structure_in_PBEsol": {"point_group_within_0.04_Å": "1", "in_words": "One W lies between the sites, with 8 Si at 2.40 to 2.58 Å and 1 Co at 2.68 Å. One Co lies between the sites, with 4 Si at 2.12 to 2.19 Å. A site of Co, which in the perfect crystal has 8 neighbours at a mean 2.30 Å, is empty, with 8 Si at 2.17 to 2.42 Å from its middle. A site of Co, which in the perfect crystal has 8 neighbours at a mean 2.30 Å, is empty, with 1 Si at 1.93 Å and 7 Si at 2.17 to 2.33 Å from its middle. A site of Co, which in the perfect crystal has 8 neighbours at a mean 2.30 Å, is empty, with 8 Si at 2.31 to 2.82 Å from its middle. The host's other largest moves are Si by 0.52 Å and Si by 0.46 Å.", "nearest_atoms_Å": ["W 0.49 -1.45 -1.30", "Co 0.63 0.99 0.14", "Si -1.16 -0.27 0.24", "Si 2.06 2.55 -0.07", "Si -1.03 2.38 -0.02", "Si 2.13 -0.60 0.25", "Si -3.41 2.34 2.58", "Si 1.84 -2.88 2.60", "Si -0.79 -2.93 2.60", "Si -0.84 -0.32 2.59", "Si -0.86 2.35 2.65", "Si -3.47 -0.28 2.62", "Si 1.85 2.40 -2.69", "Si -3.49 2.36 -0.05", "Si -0.81 2.39 -2.71", "Si -3.54 -0.27 -0.05", "Si 1.85 -0.32 2.69", "Si -0.92 -2.99 0.03", "Si -0.94 -0.24 -2.80", "Si 1.98 -0.26 -2.78"]}, "change_in_the_cell's_moment_μB": {"PBEsol": 0.0, "r²SCAN": 1.0, "RPBE": 0.0}, "guest's_moment_μB": {"PBEsol": 0.0, "r²SCAN": 0.0, "RPBE": 0.0}, "Bader_charges_and_volumes_in_PBEsol": "W +0.06 e and 14.7 Å³; Co -0.65 e and 13.7 Å³", "elastic_dipole_eV": {"PBEsol": [19.7, 7.5, 11.9, -4.2, 0.2, 0.2], "r²SCAN": [23.0, 9.6, 13.9, -3.9, 0.6, 0.1], "RPBE": [17.9, 6.9, 11.4, -4.0, 0.1, 0.0]}, "relaxation_volume_Å3": {"PBEsol": 10.7, "r²SCAN": 12.6, "RPBE": 11.3}}, "hop": {"largest_moves_between_its_ends": "Co by (0.0, 0.0, 2.6) Å", "barrier_eV": {"PBEsol": 2.58, "r²SCAN": 2.64, "RPBE": 2.37}, "migration_dipole_eV": {"PBEsol": [12.6, 0.5, 4.9, -4.2, 0.2, 0.2], "r²SCAN": [14.7, 1.3, 5.6, -3.9, 0.6, 0.1], "RPBE": [11.7, 0.8, 5.2, -4.0, 0.1, 0.0]}, "migration_volume_Å3": {"PBEsol": 4.9, "r²SCAN": 5.9, "RPBE": 5.5}, "slopes_of_the_barrier": {"meV_per_%_of_biaxial_strain": {"(0 0 1)": {"PBEsol": -71, "r²SCAN": -93, "RPBE": -60}, "(0 1 0)": {"PBEsol": -170, "r²SCAN": -188, "RPBE": -159}, "(1 0 0)": {"PBEsol": 101, "r²SCAN": 108, "RPBE": 87}}, "meV_per_%_of_strain_under_uniaxial_stress": {"[1 0 0]": {"PBEsol": -106, "r²SCAN": -121, "RPBE": -94}, "[0 1 0]": {"PBEsol": 62, "r²SCAN": 63, "RPBE": 57}, "[0 0 1]": {"PBEsol": 1, "r²SCAN": 4, "RPBE": -4}}}, "classical_rates_with_an_assumed_prefactor_of_1e13_per_s": {"at_400_°C": {"log10_of_hops_per_s": {"PBEsol": -6.3, "r²SCAN": -6.7, "RPBE": -4.7}, "factor_at_1_GPa_of_pressure": {"PBEsol": 0.59, "r²SCAN": 0.53, "RPBE": 0.55}, "range_of_the_methods_in_decades": 2.0}}}, "agreement_of_the_methods": "Each of the defect's volumes and slopes has 3 methods. Of the 8 that aren't close to zero, they agree on every sign, and their range is a median 15% of the largest size.", "series_in_PBEsol": {"hydrostatic_pressure": {"volume_change_%": [-1.5, 0.0, 1.5], "pressure_GPa": [3.02, 0.0, -2.81], "lowest_form": {"mean_distance_from_W_to_its_8_nearest_Si_Å": [2.466, 2.477, 2.489], "mean_distance_from_an_empty_site_of_Co_to_its_neighbours_Å": [2.266, 2.284, 2.304]}, "saddle": {"mean_distance_from_W_to_its_8_nearest_Si_Å": [2.477, 2.488, 2.499], "mean_distance_from_an_empty_site_of_Co_to_its_neighbours_less_any_that_has_left_its_site_Å": [2.328, 2.345, 2.363]}, "barrier_eV": [2.668, 2.579, 2.488]}, "biaxial_strain_on_(0 0 1)_unless_another_is_named": {"strain_%": [-2.0, -1.0, 0.0, 1.0, 2.0], "stress_GPa": [-4.57, -2.27, 0.0, 2.28, 4.63], "volume_change_per_unit_strain": 0.78, "lowest_form": {"plane": ["(0 1 0)", "(0 1 0)", null, "(0 0 1)", "(0 0 1)"], "mean_distance_from_W_to_its_8_nearest_Si_Å": [2.471, 2.474, 2.477, 2.486, 2.498], "mean_distance_from_an_empty_site_of_Co_to_its_neighbours_Å": [2.274, 2.278, 2.284, 2.3, 2.319]}, "saddle": {"plane": ["(1 0 0)", "(1 0 0)", null, "(0 1 0)", "(0 1 0)"], "mean_distance_from_W_to_its_8_nearest_Si_Å": [2.484, 2.486, 2.488, 2.499, 2.512], "mean_distance_from_an_empty_site_of_Co_to_its_neighbours_less_any_that_has_left_its_site_Å": [2.333, 2.339, 2.345, 2.356, 2.369]}, "barrier_eV": [2.462, 2.515, 2.579, 2.484, 2.41]}, "uniaxial_stress_along_[1 0 0]_unless_another_is_named": {"strain_%": [-1.0, 0.0, 1.0], "stress_GPa": [-1.47, 0.0, 1.36], "volume_change_per_unit_strain": 0.24, "lowest_form": {"direction": ["[0 0 1]", null, "[1 0 0]"], "mean_distance_from_W_to_its_8_nearest_Si_Å": [2.478, 2.477, 2.48], "mean_distance_from_an_empty_site_of_Co_to_its_neighbours_Å": [2.285, 2.284, 2.29]}, "saddle": {"direction": ["[0 1 0]", null, "[1 0 0]"], "mean_distance_from_W_to_its_8_nearest_Si_Å": [2.489, 2.488, 2.492], "mean_distance_from_an_empty_site_of_Co_to_its_neighbours_less_any_that_has_left_its_site_Å": [2.344, 2.345, 2.349]}, "barrier_eV": [2.561, 2.579, 2.497]}}, "run_times": ["PBEsol relaxation and search for lower states of the perfect supercell, in the DFT code (96 atoms): 67 s on 16 vCPUs (AMD EPYC).", "PBEsol relaxation and search for lower states, in the DFT code (95 atoms): 717 s on 16 vCPUs (AMD EPYC).", "PBEsol relaxations and searches for lower states under strain of the perfect supercell, in the DFT code, 7 runs (96 atoms): 113 to 405 s each on 16 vCPUs (AMD EPYC).", "PBEsol relaxations and searches for lower states under strain, in the DFT code (95 atoms): 1,294 s on 16 vCPUs (AMD EPYC).", "PBEsol relaxations and searches for lower states under strain, in the DFT code, in which at least one calculation stopped for want of memory, 2 runs (95 atoms): 464 to 877 s each on 16 vCPUs (AMD EPYC).", "PBEsol relaxations and searches for lower states under strain, in the DFT code, 2 runs (95 atoms): 781 to 1,471 s each on 32 vCPUs (AMD EPYC).", "PBEsol saddle search, in the DFT code (95 atoms): 296 s on 16 vCPUs (AMD EPYC).", "PBEsol saddle search and search for lower states, in the DFT code, in which at least one calculation stopped for want of memory (95 atoms): 356 s on 16 vCPUs (AMD EPYC).", "PBEsol saddle search and search for lower states, in the DFT code (95 atoms): 427 s on 32 vCPUs (AMD EPYC).", "PBEsol saddle searches and searches for lower states under strain, in the DFT code, in which at least one calculation stopped for want of memory, 3 runs (95 atoms): 466 to 636 s each on 16 vCPUs (AMD EPYC).", "PBEsol saddle searches and searches for lower states under strain, in the DFT code, 3 runs (95 atoms): 1,144 to 2,680 s each on 32 vCPUs (AMD EPYC).", "r²SCAN relaxation and search for lower states of the perfect supercell, in the DFT code (96 atoms): 124 s on 16 vCPUs (AMD EPYC).", "r²SCAN relaxation and search for lower states, in the DFT code, in which at least one calculation stopped for want of memory (95 atoms): 909 s on 16 vCPUs (Intel Xeon).", "r²SCAN relaxation and search for lower states, in the DFT code (95 atoms): 814 s on 32 vCPUs (AMD EPYC).", "r²SCAN saddle search and search for lower states, in the DFT code, in which at least one calculation stopped for want of memory (95 atoms): 1,290 s on 16 vCPUs (Intel Xeon).", "r²SCAN saddle search and search for lower states, in the DFT code, in which at least one calculation stopped for want of memory (95 atoms): 2,941 s on 32 vCPUs (AMD EPYC).", "r²SCAN saddle search and search for lower states, in the DFT code (95 atoms): 13,378 s on 32 vCPUs (AMD EPYC).", "RPBE relaxation and search for lower states of the perfect supercell, in the DFT code (96 atoms): 47 s on 16 vCPUs (AMD EPYC).", "RPBE relaxation and search for lower states, in the DFT code (95 atoms): 508 s on 16 vCPUs (AMD EPYC).", "RPBE saddle search and search for lower states, in the DFT code, in which at least one calculation stopped for want of memory (95 atoms): 517 s on 16 vCPUs (AMD EPYC).", "RPBE saddle search and search for lower states, in the DFT code (95 atoms): 412 s on 32 vCPUs (AMD EPYC)."]}